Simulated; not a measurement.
{"formula": "Ag2Cr2O7", "space_group": "P-1", "property": "surface energy and band edges", "of": {"face": "(0 1 0)", "termination": "half a plane of O, with O at 0.45 Å beneath it as cut"}, "method": {"name": "r²SCAN on a slab, with HSE06 for the band edges that are marked so", "program": "dft", "known_error": "In our tests on ten faces, ionisation energies were on average 0.4 eV off in HSE06 and 0.8 in r²SCAN, and up to 1.1 and 1.7 too low (MgO), and seven faces' affinities 0.3 and 0.4 eV off on average, and up to 0.9 and 1.2; the surface energy is untested."}, "notes": ["The cut leaves half of one plane on each side, and a face that ends in a whole plane can have very different values.", "The slab is bare and stoichiometric. A learned potential (PET-OMat) chose its cut and starting positions, from which r²SCAN relaxed it, with its middle held. A reconstruction may have been missed.", "The remaining notes are on the crystal's structure and ground state.", "The gap in r²SCAN is typically 20 to 30% too narrow, by our tests."], "values": {"surface_energy_J_per_m2": 0.22, "ionisation_energy_eV": 7.04, "electron_affinity_eV": 5.59, "ionisation_energy_hse06_eV": 7.78, "electron_affinity_hse06_eV": 5.34, "gap_at_face_eV": 1.46, "tensile_surface_stress_averaged_over_directions_N_per_m": 0.7, "outer_atoms_move_out_from_slab_middle_A": {"O": -0.05}}, "structure": {"cell": {"a": 6.529, "b": 6.843, "c": 7.091, "alpha": 91.83, "beta": 112.16, "gamma": 94.39}, "sites": [["Ag", "2i", 0.2327, 0.1306, 0.4544], ["Ag", "2i", 0.2549, 0.6505, 0.181], ["Cr", "2i", 0.2555, 0.1594, 0.9809], ["Cr", "2i", 0.3, 0.6559, 0.6852], ["O", "2i", 0.0463, 0.6394, 0.6637], ["O", "2i", 0.1278, 0.3508, -0.0031], ["O", "2i", 0.1666, 0.0674, 0.7485], ["O", "2i", 0.231, 0.0016, 0.1398], ["O", "2i", 0.343, 0.7955, 0.5174], ["O", "2i", 0.3882, 0.4424, 0.6659], ["O", "2i", 0.4609, 0.7566, 0.9358]], "relaxed_in": "r²SCAN", "starting_structure": "a measured one from the Crystallography Open Database", "slab": {"atoms": 66, "thickness_A": 20.4, "surface_cell": {"a": 6.53, "b": 7.09, "gamma": 67.8}}}, "ground_state": {"method": "r²SCAN", "program": "dft", "energy_above_hull_meV_per_atom": 0, "magnetic_order": "none"}, "notes_on_the_results": {"notes": ["The cut breaks 9.3 Ag–O (2.44 to 2.46 Å) bonds per nm², besides 4.7 Ag–O (2.68 Å) contacts, for the two new faces together."]}, "run_times": {"this_property": ["The learned potential PET-OMat, first guess at the structure, which DFT may not use (22 atoms): 19 s on 4 vCPUs (AMD EPYC).", "The learned potential PET-OMat, screening and relaxations of candidate slabs, 3 runs (at most 128 atoms): from 3.1 min (1 face) to 11 min (17 faces) on 16 vCPUs, summing to 18 min.", "r²SCAN relaxation in a fixed cell, 8 runs (9 k-points, cell with vacuum): from 30 s (44 atoms, 8 steps) to 1.7 min (44 atoms, 10 steps) on 16 vCPUs, summing to 7.5 min.", "r²SCAN single point, 9 runs: from 9 s (22 atoms, 48 k-points) to 35 s (66 atoms, 9 k-points, cell with vacuum) on 16 vCPUs (Intel Xeon), summing to 3.7 min.", "r²SCAN single point, 6 runs: from 10 s (22 atoms, 36 k-points) to 17 s (44 atoms, 4 k-points, cell with vacuum) on 4 vCPUs, summing to 88 s.", "r²SCAN single point with band energies, 5 runs: from 14 s (22 atoms, 60 k-points, bands at 1 k-point) to 56 s (66 atoms, 9 k-points, bands at 20 k-points, cell with vacuum) on 16 vCPUs, summing to 3.1 min.", "r²SCAN single point with band energies (22 atoms, 36 k-points, bands at 1 k-point): 8 s on 4 vCPUs (AMD EPYC).", "HSE06 single point with band energies (22 atoms, 60 k-points, bands at 4 k-points): 41 s on 32 vCPUs (AMD EPYC).", "HSE06 single point, 4 runs (44 atoms, 4 k-points, cell with vacuum): 45 to 69 s each on 16 vCPUs, summing to 3.9 min.", "Together these used 10 vCPU-hours.", "These runs were for 4 cuts of its faces together."]}}